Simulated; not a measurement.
{"formula": "BaLa2Ga6", "space_group": "P6/mmm", "property": "relaxed structure and formation energy", "method": {"name": "r²SCAN", "program": "dft", "known_error": "On alloys and other crystals with few anions or none in our tests, it missed measured formation enthalpies by 0.05 eV per atom and volumes by 1.5% on average. Its competing phases and elements may have used any of our builds. Put on one zero, their energies agreed within 0.13 meV per atom in nine of ten, but about one magnetic run in fifty ended in another state."}, "notes": ["A learned potential took the relaxation's first steps, and DFT finished it. No distortion of lower symmetry was looked for, except any that an order of spins or orbitals brings, so the crystal may be unstable against one.", "The hull is built from a list of measured and predicted phases of these elements, in the same method. Most of those were relaxed by a learned potential and then loosely by DFT, which in a few left the potential's cell as it was.", "The states at the Fermi level are averaged over about 0.1 eV.", "Our list of phases has no other structure of this formula, so none was compared."], "values": {"formation_energy_eV_per_atom": -0.7, "energy_above_hull_meV_per_atom": 39, "cohesive_energy_eV_per_atom": 3.69, "band_gap_eV": 0.0, "states_at_fermi_level_per_eV_per_atom": 0.58, "unenhanced_sommerfeld_coefficient_mJ_per_K2_per_mol_of_atoms": 1.37, "density_g_per_cm3": 6.06, "volume_Å3_per_atom": 25.38, "magnetic_order": "none", "dimensions_of_bonding": 3, "is_polar": false, "nearest_neighbours_Å": {"Ga–Ga": 2.44, "La–Ga": 3.41, "Ba–Ga": 3.45}, "neighbours": {"Ba": "12 Ga at 3.45 Å", "La": "12 Ga at 3.41 Å", "Ga": "3 Ga (1 at 2.44 and 2 at 2.54 Å), 4 La at 3.41 Å and 2 Ba at 3.45 Å"}, "lowest_mixture_of_other_formulas": [{"formula": "LaGa2", "space_group": "P6/mmm", "share_of_atoms": 0.667, "formation_energy_eV_per_atom": -0.819, "structure_is_from": "the Materials Project"}, {"formula": "BaGa2", "space_group": "P6/mmm", "share_of_atoms": 0.333, "formation_energy_eV_per_atom": -0.577, "structure_is_from": "the Materials Project"}], "energy_above_that_mixture_meV_per_atom": 39}, "structure": {"cell": {"a": 7.528, "c": 4.655}, "sites": [["Ba", "1a", 0, 0, 0], ["La", "2c", "1/3", "2/3", 0], ["Ga", "6k", 0.3378, 0, 0.5]], "relaxed_in": "r²SCAN", "before_relaxation": {"source": "a calculated one from the Alexandria database", "space_group": "P6/mmm", "cell": {"a": 7.594, "c": 4.633}, "sites": [["Ba", "1a", 0, 0, 0], ["La", "2c", "1/3", "2/3", 0], ["Ga", "6k", 0.3382, 0, 0.5]]}}, "notes_on_the_results": {"notes": ["The formation energy is relative to bcc Ba, double hcp La and α-Ga.", "No lower state came from starting with parallel or opposed spins."]}, "run_times": {"relaxation_and_ground_state": ["The learned potential PET-MAD, first guess at the structure, which DFT may not use (9 atoms): 11 s on 4 vCPUs (AMD EPYC).", "r²SCAN single point, 9 runs: from 9 s (9 atoms, 200 k-points, light settings) to 23 s (18 atoms, 100 k-points, spin-polarised, light settings) on 4 vCPUs, summing to 2.6 min.", "r²SCAN single point (18 atoms, 144 k-points, spin-polarised, light settings): 16 s on 16 vCPUs (AMD EPYC).", "r²SCAN relaxation (9 atoms, 200 k-points, 5 steps): 17 s on 4 vCPUs (AMD EPYC).", "r²SCAN single point with band energies (9 atoms, 243 k-points, bands at 108 k-points): 10 s on 16 vCPUs (AMD EPYC).", "Together these used 19 vCPU-minutes."]}}